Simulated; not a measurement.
{"formula": "Au", "space_group": "Fm-3m", "property": "sound speeds, the Debye temperature, and rough estimates of the thermal conductivity", "method": {"name": "Christoffel's equation for sound, starting from the crystal as relaxed in optB88-vdW", "program": "VASP 6.6.1", "run_in": "optB88-vdW", "by_quantity": ["Debye temperature, longitudinal speed of sound, transverse speed of sound: optB88-vdW, from the elastic constants"], "in_general": "The elastic constants, from strained cells in the ground state's own method, give the speeds and the Debye temperature. Cahill's model gives the conductivity of a glass, and Slack's formula a rough one for the crystal, with no scattering calculated and the anharmonicity guessed from Poisson's ratio. In our test on 51 measured crystals, with r²SCAN's elastic constants, Slack's was typically off by a factor of 2.6, either way. The ground state's own program gives the stresses. Our own scripts fit the elastic constants to them, and apply the published formulas."}, "structure": {"cell": {"a": 4.16}, "sites": [["Au", "4a", 0, 0, 0]], "relaxed_in": "optB88-vdW", "starting_structure": "a measured one from the Crystallography Open Database"}, "values": {"longitudinal_sound_speed_of_a_polycrystal_in_km/s": 3.0, "shear_sound_speed_of_a_polycrystal_in_km/s": 0.96, "Debye_mean_of_the_sound_speeds_in_km/s": 1.08, "highest_sound_speed_in_any_direction_in_km/s": 3.09, "lowest_sound_speed_in_any_direction_in_km/s": 0.72, "acoustic_impedance_of_a_polycrystal_in_MRayl": 54.6, "Debye_temperature_from_the_elastic_constants_in_K": 123, "least_lattice_thermal_conductivity_at_300_K_by_Cahill's_model_in_W/(m_K)": 0.38, "lattice_thermal_conductivity_at_300_K_by_Slack's_formula_in_W/(m_K)": null}, "notes_on_the_results": {"notes": ["Sound, from the elastic constants by VASP's optB88-vdW: in a polycrystal 3.00 km/s lengthwise and 0.96 in shear, from a bulk modulus of 142 GPa, a shear modulus of 16.6 GPa and a density of 18.18 g/cm³. Its acoustic impedance is 54.6 MRayl.", "The three waves' speeds in km/s are 2.92, 1.15 and 1.15 along a. Over all directions they range from 0.72 to 3.09.", "Debye temperature: 123 K, from a mean speed of 1.08 km/s, which is over the single crystal's directions and weights the slowest waves most.", "Cahill's model gives 0.38 W/(m K) at 300 K for the conductivity that its lattice would have as a glass, which is roughly the least that it could have.", "In optB88-vdW it is a metal, whose electrons carry and scatter heat, so Slack's estimate is left out."]}, "run_times": {"this_calculation": ["The learned potential PET-OMat, finite-difference Hessian to precondition DFT's relaxation, 2 runs (1 atom): 1 s each on 4 vCPUs (AMD EPYC).", "VASP, optB88-vdW relaxation in a fixed cell for the elastic constants, 2 runs (1 atom, 28×28×28 k-mesh, 1 step): 85 to 93 s each on 16 vCPUs (Intel Xeon).", "Together these used 48 vCPU-minutes."]}}